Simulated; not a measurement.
{"formula": "C4H5CdN2O4P", "space_group": "P2_1/c", "property": "orbital make-up of the electronic states", "method": {"name": "r²SCAN+rVV10, with Löwdin's projections of the states", "program": "our DFT code", "known_error": "In our tests on 61 crystals, our DFT code and VASP agreed within 0.05 eV on a centre and 1 point on a share nine times in ten, but another choice of orbitals often changes a share by 10 to 60% of itself, and typically moves a centre by 0.1 eV, or by 0.3 for an early metal's d and 0.7 for a metal's p."}, "notes": ["Our DFT code projects the states on free atoms' orbitals, made orthogonal by Löwdin's method, and our own script averages over energy, so counts and shares are approximate.", "A shell's centre is the mean energy of the middle 80% of its filled states, over all its element's atoms, and its marks are the means around their 10% and 90% points. Its count includes its share of the bonds, so a formally empty shell has one too.", "In our tests against measurement (in arXiv:1505.05245 and arXiv:2007.11150), r²SCAN put the d states of Zn and Cd 1.6 to 3.2 eV too high.", "Energies are from the valence-band top, and states are counted down to −12 eV, or −17 for Cd 4d. A shell may have gaps between its marks, so its centre is a mean and needn't be a level. Weight in a distant band can pull a mark far out, and the centre too.", "The shares of the highest filled and the lowest empty state are means over any states that are degenerate with them. Those within 0.3 eV can differ, since a flatter band nearby can outweigh that state.", "The rest of the states lies in shells that aren't named, such as most elements' outer s, or in no orbital, as between the atoms. Most metals' empty p shells aren't projected on, so their neighbours' counts and shares take in part of that weight.", "The remaining notes are on the crystal's structure and ground state.", "The gap in r²SCAN+rVV10 is typically 20 to 30% too narrow, by our tests."], "caution": "Some of these results are doubtful; see the notes after them.", "structure": {"cell": {"a": 12.379, "b": 5.455, "c": 10.721, "beta": 93.21}, "sites": [["Cd", "4e", 0.1088, 0.0939, 0.2197], ["C", "4e", 0.2689, 0.7308, 0.3799], ["C", "4e", 0.3669, 0.0276, 0.2842], ["C", "4e", 0.3656, 0.6388, 0.4352], ["C", "4e", 0.4611, 0.5608, 0.8439], ["P", "4e", 0.137, 0.6052, 0.4158], ["O", "4e", 0.0564, 0.7427, 0.3276], ["O", "4e", 0.1266, 0.6605, 0.5534], ["O", "4e", 0.1408, 0.1686, 0.8906], ["O", "4e", 0.2037, 0.118, 0.6065], ["N", "4e", 0.2718, 0.577, 0.8028], ["N", "4e", 0.4611, 0.7423, 0.418], ["H", "4e", 0.1724, 0.5481, 0.1026], ["H", "4e", 0.1849, 0.1837, 0.5219], ["H", "4e", 0.3666, 0.0223, 0.9948], ["H", "4e", 0.3656, 0.1831, 0.2213], ["H", "4e", 0.4615, 0.5278, 0.1679]], "relaxed_in": "r²SCAN+rVV10", "starting_structure": "a measured one from the Crystallography Open Database"}, "values": {"filled_shells": {"Cd 4d": {"electrons_per_atom": 10.0, "centre_eV": -5.96, "lower_mark_eV": -6.8, "upper_mark_eV": -3.8}, "C 2p": {"electrons_per_atom": 2.8, "centre_eV": -5.47, "lower_mark_eV": -10.5, "upper_mark_eV": -1.2}, "P 3p": {"electrons_per_atom": 1.3, "centre_eV": -5.34, "lower_mark_eV": -9.0, "upper_mark_eV": -2.7}, "O 2p": {"electrons_per_atom": 5.1, "centre_eV": -3.01, "lower_mark_eV": -6.9, "upper_mark_eV": -0.8}, "N 2p": {"electrons_per_atom": 3.6, "centre_eV": -4.25, "lower_mark_eV": -10.0, "upper_mark_eV": -0.7}, "H 1s": {"electrons_per_atom": 0.6, "centre_eV": -6.28, "lower_mark_eV": -9.8, "upper_mark_eV": -3.4}}, "shares_within_0.3_eV_of_the_valence_band_top_percent": {"N 2p": 35, "O 2p": 30, "C 2p": 17, "Cd 4d": 4, "H 1s": 3, "P 3p": 1, "the rest": 11}, "shares_within_0.3_eV_of_the_conduction_band_bottom_percent": {"N 2p": 53, "C 2p": 40, "O 2p": 2, "P 3p": 1, "the rest": 4}, "shares_of_the_highest_filled_state_percent": {"N 2p": 33, "O 2p": 30, "C 2p": 18, "Cd 4d": 5, "H 1s": 2, "P 3p": 1, "the rest": 11}, "shares_of_the_lowest_empty_state_percent": {"N 2p": 48, "C 2p": 43, "O 2p": 3, "P 3p": 1, "the rest": 5}}, "ground_state": {"method": "r²SCAN+rVV10", "program": "our DFT code", "energy_above_hull_meV_per_atom": 209, "magnetic_order": "none"}, "notes_on_the_results": {"notes": ["What a shell has below the lowest energy that is counted, as in the 2s bands of N, O and F, is left out, so its count can be short. That limit may run through a band here, so the marks and centres of C 2p and N 2p may depend on it."]}, "run_times": {"this_property": ["Our DFT code, r²SCAN+rVV10 single point with density of states (68 atoms, 45 k-points, 300-point k-mesh for the density of states): 2.4 min on 16 vCPUs (AMD EPYC)."]}}